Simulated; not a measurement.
{"formula": "Ca2Ni4ZnGe3", "space_group": "P-4m2", "property": "orbital make-up of the electronic states", "method": {"name": "r²SCAN, with Löwdin's projections of the states", "program": "our DFT code", "known_error": "In our tests on 61 crystals, our DFT code and VASP agreed within 0.05 eV on a centre and 1 point on a share nine times in ten, but another choice of orbitals often changes a share by 10 to 60% of itself, and typically moves a centre by 0.1 eV, or by 0.3 for an early metal's d and 0.7 for a metal's p."}, "notes": ["Our DFT code projects the states on free atoms' orbitals, made orthogonal by Löwdin's method, and our own script averages over energy, so counts and shares are approximate.", "A shell's centre is the mean energy of the middle 80% of its filled states, over all its element's atoms, and its marks are the means around their 10% and 90% points. Its count includes its share of the bonds, so a formally empty shell has one too.", "In our tests against measurement (in arXiv:1505.05245 and arXiv:2007.11150), r²SCAN put the d states of Zn and Cd 1.6 to 3.2 eV too high.", "Energies are from the Fermi level, and states are counted down to −12 eV, or −17 for Zn 3d, Ge 4s and Ge 4p. A shell may have gaps between its marks, so its centre is a mean and needn't be a level. Weight in a distant band can pull a mark far out, and the centre too.", "Densities of states are of both spins, and are converged to about 5%, except beside narrow peaks and in dips. Those at the Fermi level are averaged over about 0.1 eV, so beside a steep edge they take in its tail.", "The rest of the states lies in shells that aren't named, such as most elements' outer s, or in no orbital, as between the atoms. Most metals' empty p shells aren't projected on, so their neighbours' counts and shares take in part of that weight.", "The empty d shell of Ca is projected on for the shares, and not for the counts.", "The d shell of Ca is wide enough to take in part of the neighbours' states, so its weight at the Fermi level can be too high."], "values": {"filled_shells": {"Ni 3d": {"electrons_per_atom": 9.0, "centre_eV": -1.96, "lower_mark_eV": -3.3, "upper_mark_eV": -0.9}, "Zn 3d": {"electrons_per_atom": 10.0, "centre_eV": -7.45, "lower_mark_eV": -7.5, "upper_mark_eV": -7.2}, "Ge 4s": {"electrons_per_atom": 1.6, "centre_eV": -9.05, "lower_mark_eV": -10.3, "upper_mark_eV": -4.4}, "Ge 4p": {"electrons_per_atom": 3.5, "centre_eV": -3.23, "lower_mark_eV": -5.3, "upper_mark_eV": -0.6}}, "states_at_the_fermi_level_per_eV_per_atom": 0.58, "mean_states_per_eV_per_atom_in_ranges_from_the_fermi_level": {"−1.5 to 0 eV": 0.73, "−0.3 to 0 eV": 0.65, "0 to 0.3 eV": 0.54, "0 to 1.5 eV": 0.42}, "shares_at_the_fermi_level_percent": {"Ni 3d": 45, "Ge 4p": 29, "Ca 3d": 13, "Ge 4s": 2, "the rest": 11}, "states_at_the_fermi_level_per_eV_per_atom_of_its_element": {"Ca 3d": 0.38, "Ni 3d": 0.64, "Zn 3d": 0.013, "Ge 4s": 0.041, "Ge 4p": 0.55}}, "structure": {"cell": {"a": 4.098, "c": 9.582}, "sites": [["Ca", "2g", 0, 0.5, 0.248], ["Ni", "1a", 0, 0, 0], ["Ni", "1b", 0.5, 0.5, 0], ["Ni", "2g", 0, 0.5, 0.6296], ["Zn", "1c", 0.5, 0.5, 0.5], ["Ge", "1d", 0, 0, 0.5], ["Ge", "2g", 0, 0.5, 0.8748]], "relaxed_in": "r²SCAN", "starting_structure": "a calculated one from the Alexandria database"}, "ground_state": {"method": "r²SCAN", "program": "our DFT code", "energy_above_hull_meV_per_atom": 19, "magnetic_order": "none"}, "notes_on_the_results": {"notes": ["Within 1.5 eV of the Fermi level the density of states, per eV and atom and averaged over about 0.1 eV, is highest (2.58) at the lower end of that range. Within 1.5 eV of the Fermi level it is lowest (0.31) at the upper end of that range."]}, "run_times": {"this_property": ["Our DFT code, r²SCAN single point with density of states, 2 runs (10 atoms, 324 k-points, 1,792-point k-mesh for the density of states): 31 to 32 s each on 16 vCPUs (AMD EPYC).", "Of these, the runs added for the analysis of the shells (methods run: r²SCAN) used 8.3 vCPU-minutes.", "Of these, the runs added for the analysis of the Fermi level (methods run: r²SCAN) used 8.5 vCPU-minutes.", "A calculation may also rest on runs that weren't added for it."]}}